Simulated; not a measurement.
{"formula": "Sr2MnF6", "space_group": "P4_2/mnm", "property": "band gap and magnetic moments under pressure", "method": {"name": "r²SCAN+U (U = 1.7 eV on Mn), from cells of slightly less and more volume with the shape and atoms relaxed, at 0 K", "program": "dft", "known_error": "In our tests of r²SCAN on nine mostly stiff crystals without moments, the gap's dE/d ln V was on average 1.0 eV from the measured one and its dE/dP 7 meV per GPa, though a soft crystal's error per GPa can be many times that, and those tests say nothing of a magnet's slopes."}, "notes": ["The remaining notes are on the crystal's structure and ground state.", "In our tests on five chlorides and bromides, the gap in r²SCAN with a U was up to 1.5 eV too narrow. We have tested no fluoride, whose gap may be several eV too narrow.", "r²SCAN+U can choose the wrong magnetic order, or give one to a crystal that really has none."], "caution": "Some of these results are doubtful; see the notes after them.", "values": {"gap_slope_with_pressure_meV_per_GPa": -41.6, "gap_slope_with_log_volume_eV": 2.77, "least_direct_gap_slope_with_log_volume_eV": null, "log_moment_slope_with_log_volume": 0.0, "hydrostatic_bulk_modulus_GPa": 66.7}, "structure": {"cell": {"a": 5.299, "c": 10.972}, "sites": [["Sr", "4e", 0, 0, 0.3345], ["Mn", "2a", 0, 0, 0], ["F", "4f", 0.2849, 0.2849, 0], ["F", "8j", 0.318, 0.318, 0.3485]], "relaxed_in": "r²SCAN+U (U = 1.7 eV on Mn)", "starting_structure": "a calculated one from the Alexandria database"}, "ground_state": {"method": "r²SCAN+U", "program": "dft", "energy_above_hull_meV_per_atom": 104, "band_gap_eV": 3.91, "magnetic_order": "ferromagnetic", "kind_of_order_is_decided_in_this_method": false}, "notes_on_the_results": {"notes": ["With 2% less and more volume (steps of 0.02 in ln V), and the shape and atoms relaxed, in the same magnetic order, the pressure changes by +1.39 and −1.27 GPa, which is a bulk modulus of 66.7 GPa. Each 1% of volume changes a by 0.42% and c by 0.16%.", "The r²SCAN+U gap changes by −56 meV when squeezed and by +55 meV when stretched, so dE/d ln V is 2.77 eV and dE/dP is −41.6 meV per GPa.", "The least direct gap changes by −52 meV when squeezed and by +40 meV when stretched. Those make no single slope. The squeezed side alone gives a dE/d ln V of 2.62 eV and the stretched side 1.99, and neither counts as a result.", "The integral of the spin density's size, which is 0.56 μB per atom, changes by 0.00% when squeezed and by 0.00% when stretched, so d ln m/d ln V is 0.00. The net moment doesn't change.", "Its elastic constants didn't settle whether the structure is mechanically stable, and these results are for it with its symmetry kept.", "The remaining notes are on the crystal's structure and ground state.", "The magnetic order is undecided, since the lowest states are too close to rank with confidence.", "The gap depends on the order: in r²SCAN+U and on the same k-points, another state, with opposed spins and no net moment, has a gap that is 0.18 eV wider."]}, "run_times": {"this_property": ["r²SCAN+U relaxation in a fixed cell, 5 runs (18 atoms, 128 k-points, spin-polarised): from 13 s (1 step) to 28 s (4 steps) on 16 vCPUs (Intel Xeon), summing to 1.7 min.", "r²SCAN+U single point with band energies, 3 runs (18 atoms, 128 k-points, bands at 15 k-points, spin-polarised): 11 to 24 s each on 16 vCPUs (Intel Xeon), summing to 55 s.", "Together these used 42 vCPU-minutes."]}}